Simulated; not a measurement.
{"formula": "Pd12Pt6Sn", "space_group": "R-3", "property": "relaxed structure and formation energy", "method": {"name": "r²SCAN", "program": "dft", "known_error": "On alloys and other crystals with few anions or none in our tests, it missed measured formation enthalpies by 0.05 eV per atom and volumes by 1.5% on average. Its competing phases and elements may have used any of our builds. Put on one zero, their energies agreed within 0.13 meV per atom in nine of ten, but about one magnetic run in fifty ended in another state."}, "notes": ["A learned potential took the relaxation's first steps, and DFT finished it. No distortion of lower symmetry was looked for, except any that an order of spins or orbitals brings, so the crystal may be unstable against one.", "The values with spin–orbit coupling rest on a further run, with no atom moved and the spins started along c. All the others leave it out.", "The hull is built from a list of measured and predicted phases of these elements, in the same method. Most of those were relaxed by a learned potential and then loosely by DFT, which in a few left the potential's cell as it was.", "In our tests the cohesive energies of 22 transition metals missed by 0.4 eV per atom on average, and a compound carries its elements' errors in proportion.", "The states at the Fermi level are averaged over about 0.1 eV.", "A label such as Pd1 counts that element's sites, in the structure's order.", "The formation energy is relative to fcc Pd (ferromagnetic in r²SCAN, unlike the real metal; the moments lower that metal by about 10 meV per Pd atom), fcc Pt and grey Sn.", "Our list of phases has no other structure of this formula, so none was compared.", "r²SCAN puts grey tin, the reference for Sn, about 0.1 eV per atom too far below white tin, the metal (against the real difference in Mehl et al., arXiv:2010.07168). So a metal's formation energy can be about 0.1 eV too high for each Sn atom, as our fit to measured intermetallics also finds, with a wide scatter. That changes its energy above the hull only where elemental Sn is a competing phase."], "caution": "Some of these results are doubtful; see the notes after them.", "values": {"formation_energy_eV_per_atom": -0.133, "energy_above_hull_meV_per_atom": 6, "cohesive_energy_eV_per_atom": 4.69, "band_gap_eV": 0.0, "states_at_fermi_level_per_eV_per_atom": 1.4, "unenhanced_sommerfeld_coefficient_mJ_per_K2_per_mol_of_atoms": 3.3, "density_g_per_cm3": 14.74, "volume_Å3_per_atom": 15.22, "magnetic_order": "ferromagnetic", "kind_of_order_is_decided_in_this_method": false, "net_moment_μB_per_formula_unit": 3.83, "formation_energy_with_spin_orbit_eV_per_atom": -0.139, "band_gap_with_spin_orbit_eV": 0.0, "dimensions_of_bonding": 3, "is_polar": false, "nearest_neighbours_Å": {"Pd–Pt": 2.74, "Pd–Sn": 2.78}, "neighbours": {"Pd1": "4 Pt at 2.76 to 2.81 Å, 7 Pd at 2.77 to 2.80 Å and 1 Sn at 2.79 Å [cuboctahedron]", "Pd2": "5 Pt at 2.74 to 2.80 Å, 6 Pd (3 at 2.78, 2 at 2.79 and 1 at 2.80 Å) and 1 Sn at 2.78 Å [cuboctahedron]", "Pt": "9 Pd at 2.74 to 2.81 Å and 3 Pt (1 at 2.77 and 2 at 2.78 Å) [cuboctahedron]", "Sn": "12 Pd (6 at 2.78 and 6 at 2.79 Å) [cuboctahedron]"}, "shortest_distances_of_other_pairs_Å": {"Pt–Sn": 3.93}, "lowest_mixture_of_other_formulas": [{"formula": "PdPt", "space_group": "R-3m", "share_of_atoms": 0.632, "formation_energy_eV_per_atom": -0.04, "structure_is_from": "the Materials Project"}, {"formula": "Pd13Sn2", "space_group": "P-1", "share_of_atoms": 0.263, "formation_energy_eV_per_atom": -0.291, "structure_is_from": "OQMD"}, {"formula": "Pd5Sn", "space_group": "Cmme", "share_of_atoms": 0.105, "formation_energy_eV_per_atom": -0.353, "structure_is_by_analogy": true}], "energy_above_that_mixture_meV_per_atom": 6}, "structure": {"cell": {"a": 12.117, "c": 6.821}, "sites": [["Pd", "18f", 0.0173, 0.1402, 0.6655], ["Pd", "18f", 0.0697, 0.5598, 0.6683], ["Pt", "18f", 0.0358, 0.2821, 0.3287], ["Sn", "3a", 0, 0, 0]], "relaxed_in": "r²SCAN", "before_relaxation": {"source": "a guess, made by putting other elements into another crystal's structure, and relaxing or resizing it with learned potentials", "space_group": "R-3", "cell": {"a": 12.117, "c": 6.827}, "sites": [["Pd", "18f", 0.0163, 0.1394, 0.6663], ["Pd", "18f", 0.0692, 0.5602, 0.6691], ["Pt", "18f", 0.0356, 0.2818, 0.327], ["Sn", "3a", 0, 0, 0]]}}, "notes_on_the_results": {"notes": ["The relaxed crystal is itself among the listed phases, one built by analogy with a form of Pd₁₂Au₆Sn.", "The magnetic order is undecided, since the lowest states are too close to rank with confidence. DFT often gives a metal weak moments that the real one lacks, so this one's may not be real.", "Its states at the Fermi level have no value with spin–orbit coupling, since the ground state and the further runs with it and without it don't all have the same net moment, which may or may not be the coupling's doing.", "The moments vanish in a run with spin–orbit coupling, so the magnetic order that is given may exist only without it."]}, "run_times": {"relaxation_and_ground_state": ["The learned potential PET-MAD, first guess at the structure, which DFT may not use (19 atoms): 13 s on 4 vCPUs (AMD EPYC).", "r²SCAN single point (19 atoms, 32 k-points, spin-polarised): 25 s on 4 vCPUs (Intel Xeon).", "r²SCAN single point, 75 runs: from 12 s (19 atoms, 175 k-points, light settings) to 5.0 min (19 atoms, 175 k-points, spin-polarised, light settings) on 16 vCPUs (Intel Xeon), summing to 2.5 h.", "r²SCAN relaxation, 2 runs (19 atoms): 53 s (135 k-points, spin-polarised, 5 steps) and 59 s (320 k-points, 4 steps) on 16 vCPUs (Intel Xeon).", "r²SCAN single point, 4 runs (19 atoms, 175 k-points, spin-polarised, light settings): 2.5 to 9.3 min each on 16 vCPUs (Intel Xeon), summing to 24 min.", "r²SCAN single point with band energies (19 atoms, 320 k-points, bands at 154 k-points, spin-polarised): 2.2 min on 16 vCPUs (Intel Xeon).", "r²SCAN single point with density of states, 2 runs (19 atoms, 80 k-points, 640-point k-mesh for the density of states, spin-polarised): 59 to 63 s each on 16 vCPUs (Intel Xeon).", "r²SCAN+SOC single point with density of states, 2 runs (19 atoms, 80 k-points, 640-point k-mesh for the density of states): 3.4 to 4.1 min each on 16 vCPUs (Intel Xeon).", "r²SCAN+SOC single point with density of states (19 atoms, 80 k-points, 640-point k-mesh for the density of states): 14 min on 32 vCPUs (Intel Xeon).", "Together these used 58 vCPU-hours."]}}